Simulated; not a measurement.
{"formula": "C7H5LaO7S", "space_group": "P-1", "property": "electric field gradients and quadrupole couplings", "method": {"name": "r²SCAN+rVV10", "program": "dft", "known_error": "In our tests on 74 crystals, 83 quadrupole couplings of various elements lay typically 10% from the measured ones, and within 25% four times in five, though small ones can be far off."}, "notes": ["The gradients are for atoms at rest. Vzz is the tensor's principal value of largest size. A coupling is the size of eQVzz/h, for the isotope's tabulated quadrupole moment Q (Stone, IAEA, INDC(NDS)-0833, 2021). A site's number counts its element's sites in the structure's order.", "Our tests had no ²H. Where water or a CH₃, NH₃ or NH₄ group turns, a measured coupling is an average, and can be far smaller.", "The remaining notes are on the crystal's structure and ground state.", "The gap in r²SCAN+rVV10 is typically 20 to 30% too narrow, by our tests."], "caution": "Some of these results are doubtful; see the notes after them.", "values": {"sites": {"La": {"Vzz_1e21_V_per_m2": -7.43, "asymmetry": 0.62, "Vzz_axis": "at 59° to its shortest bond (to O)", "isotope": "139La", "quadrupole_coupling_size_MHz": 37.0, "highest_NQR_line_MHz": 7.61}, "H1": {"Vzz_1e21_V_per_m2": 2.87, "asymmetry": 0.06, "isotope": "2H", "quadrupole_coupling_size_MHz": 0.198, "highest_NQR_line_MHz": 0.152}, "H2": {"Vzz_1e21_V_per_m2": 2.7, "asymmetry": 0.06, "isotope": "2H", "quadrupole_coupling_size_MHz": 0.187, "highest_NQR_line_MHz": 0.143}, "H3": {"Vzz_1e21_V_per_m2": 2.88, "asymmetry": 0.06, "isotope": "2H", "quadrupole_coupling_size_MHz": 0.199, "highest_NQR_line_MHz": 0.153}, "H4": {"Vzz_1e21_V_per_m2": 3.41, "asymmetry": 0.15, "isotope": "2H", "quadrupole_coupling_size_MHz": 0.236, "highest_NQR_line_MHz": 0.186}, "H5": {"Vzz_1e21_V_per_m2": 3.88, "asymmetry": 0.12, "isotope": "2H", "quadrupole_coupling_size_MHz": 0.268, "highest_NQR_line_MHz": 0.209}, "C1": {"Vzz_1e21_V_per_m2": -1.79, "asymmetry": 0.79}, "C2": {"Vzz_1e21_V_per_m2": -3.23, "asymmetry": 0.65}, "C3": {"Vzz_1e21_V_per_m2": 3.2, "asymmetry": 0.2}, "C4": {"Vzz_1e21_V_per_m2": 1.37, "asymmetry": 0.74}, "C5": {"Vzz_1e21_V_per_m2": 3.54, "asymmetry": 0.26}, "C6": {"Vzz_1e21_V_per_m2": 2.07, "asymmetry": 0.26}, "C7": {"Vzz_1e21_V_per_m2": 3.77, "asymmetry": 0.54}, "O1": {"Vzz_1e21_V_per_m2": 13.5, "asymmetry": 0.71, "isotope": "17O", "quadrupole_coupling_size_MHz": 8.36, "highest_NQR_line_MHz": 2.32}, "O2": {"Vzz_1e21_V_per_m2": 12.5, "asymmetry": 0.04, "isotope": "17O", "quadrupole_coupling_size_MHz": 7.72, "highest_NQR_line_MHz": 2.31}, "O3": {"Vzz_1e21_V_per_m2": 12.6, "asymmetry": 0.12, "isotope": "17O", "quadrupole_coupling_size_MHz": 7.81, "highest_NQR_line_MHz": 2.34}, "O4": {"Vzz_1e21_V_per_m2": 12.3, "asymmetry": 0.03, "isotope": "17O", "quadrupole_coupling_size_MHz": 7.6, "highest_NQR_line_MHz": 2.28}, "O5": {"Vzz_1e21_V_per_m2": 10.3, "asymmetry": 0.93, "isotope": "17O", "quadrupole_coupling_size_MHz": 6.38, "highest_NQR_line_MHz": 1.71}, "O6": {"Vzz_1e21_V_per_m2": -14.2, "asymmetry": 0.73, "isotope": "17O", "quadrupole_coupling_size_MHz": 8.76, "highest_NQR_line_MHz": 2.43}, "O7": {"Vzz_1e21_V_per_m2": -12.2, "asymmetry": 0.42, "isotope": "17O", "quadrupole_coupling_size_MHz": 7.52, "highest_NQR_line_MHz": 2.19}, "S": {"Vzz_1e21_V_per_m2": -3.87, "asymmetry": 0.39, "isotope": "33S", "quadrupole_coupling_size_MHz": 6.5, "highest_NQR_line_MHz": 3.33}}}, "structure": {"cell": {"a": 6.189, "b": 8.116, "c": 9.876, "alpha": 111.6, "beta": 93.8, "gamma": 93.27}, "sites": [["La", "2i", 0.2391, 0.3524, 0.044], ["H", "2i", 0.3184, 0.9284, 0.6044], ["H", "2i", 0.3267, 0.3293, 0.4507], ["H", "2i", 0.3262, 0.8132, 0.334], ["H", "2i", 0.31, 0.7901, 0.9344], ["H", "2i", 0.4067, 0.9283, 0.0837], ["C", "2i", 0.0042, 0.194, 0.4074], ["C", "2i", 0.0066, 0.6788, 0.2887], ["C", "2i", 0.1805, 0.8469, 0.533], ["C", "2i", 0.1818, 0.3562, 0.6478], ["C", "2i", 0.1835, 0.2966, 0.4967], ["C", "2i", 0.1849, 0.7834, 0.3831], ["C", "2i", 0.3836, 0.4485, 0.7389], ["O", "2i", 0.0214, 0.6112, 0.1457], ["O", "2i", 0.0732, 0.7401, 0.8303], ["O", "2i", 0.1321, 0.0453, 0.8457], ["O", "2i", 0.2359, 0.1045, 0.1839], ["O", "2i", 0.4245, 0.4255, 0.8603], ["O", "2i", 0.4378, 0.8202, 0.0058], ["O", "2i", 0.4821, 0.4598, 0.2987], ["S", "2i", 0.0097, 0.1198, 0.2184]], "relaxed_in": "r²SCAN+rVV10", "starting_structure": "a measured one from the Crystallography Open Database"}, "ground_state": {"method": "r²SCAN+rVV10", "program": "dft", "energy_above_hull_meV_per_atom": 159, "magnetic_order": "none"}, "notes_on_the_results": {"notes": ["Where the asymmetry is near 1, Vzz's sign and axis say little."]}, "run_times": {"this_property": ["r²SCAN+rVV10 single point with electric field gradients (42 atoms, 96 k-points): 30 s on 16 vCPUs (AMD EPYC)."]}}